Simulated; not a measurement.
{"formula": "RbLiTiO3", "space_group": "Cmcm", "property": "band gap", "method": {"name": "HSE06, without phonons or spin–orbit coupling, but for the values that name the coupling", "program": "dft"}, "notes": ["Coordinates of k are in the reciprocal axes of the conventional cell."], "structure": {"cell": {"a": 5.619, "b": 10.271, "c": 5.485}, "sites": [["Rb", "4c", 0, 0.2305, 0.25], ["Li", "4c", 0, 0.9299, 0.25], ["Ti", "4c", 0, 0.5552, 0.25], ["O", "4c", 0, 0.7254, 0.25], ["O", "8e", 0.2717, 0, 0]], "relaxed_in": "r²SCAN", "starting_structure": "a calculated one, made by putting other elements into a structure from the Materials Project or the Crystallography Open Database and relaxing it with the learned potential PET-OMat"}, "values": {"band_gap_eV": 5.13, "gap_type": "indirect", "valence_top_at": "zone-boundary point k = (0, 1, 0)", "conduction_bottom_at": "Γ", "least_direct_gap_eV": 5.21, "least_direct_gap_at": "zone-boundary point k = (0, 1, 0)", "band_gap_with_spin_orbit_eV": 5.13}, "ground_state": {"method": "r²SCAN", "program": "dft", "energy_above_hull_meV_per_atom": 25, "band_gap_eV": 3.88, "magnetic_order": "none"}, "notes_on_the_results": {"notes": ["Spin–orbit coupling doesn't change the gap in r²SCAN on this structure, and so is taken not to change HSE06's.", "The remaining notes are on the crystal's structure and ground state.", "The crystal's relaxation began in space group C2/c with 12 atoms in the primitive cell, and ended within 0.03 Å of the higher symmetry of space group Cmcm."], "on_the_method": {"known_error": "In our tests on 35 oxides of early transition metals to which it gave over 4 eV, HSE06's gap was always wider than the measured one, mostly an edge of absorption, by 1.0 eV on average."}}, "run_times": {"this_property": ["HSE06 single point with band energies (12 atoms, 32 k-points, bands at 3 k-points): 6 s on 16 vCPUs (AMD EPYC).", "r²SCAN+SOC single point with band energies (12 atoms, 64 k-points, with a search for the band edges over many further k-points): 10 s on 16 vCPUs (Intel Xeon).", "Together these used 4.3 vCPU-minutes.", "Of these, the runs added for a study of the band edges with spin–orbit coupling (methods run: r²SCAN+SOC) used 2.7 vCPU-minutes.", "A calculation may also rest on runs that weren't added for it."]}}